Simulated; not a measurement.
{"formula": "AcNiSbH", "space_group": "P3m1", "property": "Mössbauer parameters", "of": {"nucleus": "121Sb"}, "method": {"name": "r²SCAN", "program": "dft", "known_error": "In our tests its isomer shifts missed 16 measured ones by 0.5 mm/s on average, and its quadrupole couplings missed 83 measured ones of various elements, three of them Sb's, by 10% in the median."}, "notes": ["The parameters are for atoms at rest. Velocities are for the γ ray of 37.13 keV. The coupling is eQVzz, for the ground level's tabulated quadrupole moment Q of −543 mb (Stone, IAEA, INDC(NDS)-0833, 2021).", "The isomer shift is against InSb, from the density at the nucleus by a straight line that is fitted to the measured shifts of 16 sites. In our tests that line put InSb itself at +0.47 mm/s, and not at zero. How well it ranks similar crystals hasn't been tested.", "Spin–orbit coupling is left out, which can move the gradients at and beside Sb. In our tests it moved some heavy elements' by next to nothing, and Bi's in Bi₂Se₃ by over half."], "values": {"sites": {"Sb": {"isomer_shift_mm_per_s": 1.82, "quadrupole_coupling_mm_per_s": 0.62, "Vzz_1e21_V_per_m2": -1.41, "asymmetry": 0, "Vzz_axis": "along c"}}}, "structure": {"cell": {"a": 4.451, "c": 4.626}, "sites": [["Ac", "1a", 0, 0, 0], ["Ni", "1b", "1/3", "2/3", 0.4262], ["Sb", "1c", "2/3", "1/3", 0.5086], ["H", "1b", "1/3", "2/3", 0.0886]], "relaxed_in": "r²SCAN", "starting_structure": "a calculated one from the Alexandria database"}, "ground_state": {"method": "r²SCAN", "program": "dft", "energy_above_hull_meV_per_atom": 0, "magnetic_order": "none"}, "notes_on_the_results": {"notes": ["By Löwdin's projections, Sb's valence shell holds 1.45 s and 3.69 p electrons, of which the p orbital along the axis of Vzz holds 1.22 electrons, and the two across it 1.23 each on average. These counts move charge from anions to cations, so they compare only between sites with like neighbours, and to about 0.03 electron. In our tests an imbalance of under 0.2 electron followed the gradient poorly. In a few test crystals an s electron was worth about −19 mm/s of shift, and a p electron +1."]}, "run_times": {"this_property": ["r²SCAN single point with electric field gradients (4 atoms, 14,112 k-points): 61 s on 16 vCPUs (Intel Xeon).", "r²SCAN single point with electric field gradients (4 atoms, 4,860 k-points): 29 s on 4 vCPUs (AMD EPYC).", "r²SCAN single point (4 atoms, 15×15×15 k-mesh): 28 s on 4 vCPUs (AMD EPYC).", "Together these used 20 vCPU-minutes."]}}